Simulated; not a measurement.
{"formula": "Np2O2Se", "space_group": "P-3m1", "property": "refractive index and optical absorption", "method": {"name": "r²SCAN by independent particles, moved to HSE06's gap, without excitons, local fields, phonons or spin–orbit coupling", "program": "dft", "known_error": "We have no test on magnets, and in our tests on 54 other crystals with direct gaps over 1.2 eV, it missed the refractive index measured below the gap by 3% on average."}, "notes": ["Spin–orbit coupling, which is left out, splits a partly filled f shell, and may change the gap and this spectrum markedly.", "The onsets share the error of HSE06's gap. We have no test on such magnets, and in our tests on four magnetic dioxides of actinides HSE06 missed the measured gap by 0.3 eV on average.", "The remaining notes are on the crystal's structure and ground state.", "A partly filled 5f shell has several states in r²SCAN, and a calculation can end in one that is up to 0.1 eV per atom above the lowest, with another gap and another ranking of the magnetic orders.", "The ground state's moments on neptunium are the spins alone, without the orbital moments that spin–orbit coupling brings. The real moments on neptunium, and their order, may be quite different, or they may vanish.", "r²SCAN puts the filled 5f levels of neptunium too high and the empty ones too low, so the real gap may be much wider than r²SCAN's, as it was by 1.5 to 2 eV in our tests of three dioxides.", "With spin–orbit coupling a gap in r²SCAN is usually too narrow, so it needn't be nearer the real one than the gap without.", "r²SCAN can choose the wrong magnetic order, or give one to a crystal that really has none."], "caution": "Some of these results are doubtful; see the notes after them.", "values": {"refractive_index_at_long_wavelengths": 2.68, "electronic_permittivity": 7.18, "refractive_index_at_589_nm": 3.48, "refractive_index_at_589_nm_by_polarisation": {"across c": 3.53, "along c": 3.39}, "birefringence_at_long_wavelengths": 0.074, "birefringence_at_589_nm": 0.574, "abbe_number": null, "onset_of_direct_absorption_at_1_per_μm_eV": 2.01, "onset_above_band_gap_eV": 0.04, "onset_of_direct_absorption_at_10_per_μm_eV": 2.17, "direct_absorption_at_589_nm_per_μm": 7.2, "efficiency_of_an_ideal_solar_cell_0.5_μm_thick_by_direct_absorption_percent": 22.0}, "structure": {"cell": {"a": 3.962, "c": 7.075}, "sites": [["Np", "2d", "1/3", "2/3", 0.2875], ["O", "2d", "1/3", "2/3", 0.6236], ["Se", "1a", 0, 0, 0]], "relaxed_in": "r²SCAN", "starting_structure": "a calculated one from the Alexandria database"}, "ground_state": {"method": "r²SCAN", "program": "dft", "energy_above_hull_meV_per_atom": 0, "magnetic_order": "antiferromagnetic", "kind_of_order_is_decided_in_this_method": false}, "notes_on_the_results": {"notes": ["Every transition is moved up by 1.05 eV, which makes the least direct gap 2.01 eV, as in HSE06. The band gap in HSE06 is 1.97 eV, and without phonons nothing is absorbed between the two.", "The transition across r²SCAN's least direct gap is weak: its Kane energy 2|p|²/m is 0.21 eV, as a mean over polarisations (0.31 across c and 0.00 along c). No transition at that point up to 3.0 eV higher has a mean Kane energy of 1 eV.", "Some polarisation reaches 1 per μm at 2.01 eV, and at 2.16 eV all of them do, a spread of 0.15 eV. By axis, it is first reached at 2.01 eV across c and 2.09 eV along c.", "Up to 9 eV, the mean ε₂, smoothed by 0.1 eV, has peaks of 6.6 at 2.5 eV, 3.4 at 3.6 eV and 6.1 at 7.6 eV.", "Light of 589 nm lies above the direct gap, so the index there is the real part of a complex one, which we haven't tested and which can change fast with the wavelength. The mean index doesn't rise from 656 nm to 486, where it is 3.14 and 2.95, so it has no Abbe number.", "Sunlight (AM1.5G) offers 15.3 mA/cm² above the band gap of 1.97 eV, of which a film 500 nm thick on a mirror, with no reflection at its front, absorbs 14.4. With only the radiative loss of a perfect absorber with that gap, a film's efficiency would be 22.0%. That is as uncertain as the absorption near the edge.", "The shift exceeds the gap that it corrects, so the strength of the absorption near the edge is uncertain. Where that absorption is strong, the index is uncertain too, even at long wavelengths. In a magnet one shift for all transitions is crude, and those within an ion's own shell, which colour many such crystals, are missing. Its magnetic order, with its orbitals, has less symmetry than the given structure, and so adds to any difference between polarisations. Domains, or warmth, would average that part out. With Np, spin–orbit coupling could lower the edge by anything from almost nothing to about 1.2 eV, and no value from this spectrum is corrected for that. If p, d or f levels of Np form a band edge, spin–orbit coupling mixes them, which can brighten a weak or forbidden transition, though not one that parity forbids, and can shrink the spread between polarisations. r²SCAN misplaces the f levels of Np, so the transitions from or to them are unreliable.", "The order of its spins splits polarisations that the given structure makes alike, so the spread of the onsets is unsure, and the birefringence may owe something to that order.", "The remaining notes are on the crystal's structure and ground state.", "In its magnetic order, a distortion strains the crystal by up to 0.4% and shifts atoms by up to 0.02 Å, which is averaged out in the structure that is given.", "Its orders lie further apart than couplings of spins could put them, mostly by their fillings of the 5f orbitals, so the order is in doubt."]}, "run_times": {"this_property": ["HSE06 single point with band energies, with its SCF unconverged, 2 runs (10 atoms, 48 k-points, bands at 9 k-points, spin-polarised): 2.7 to 2.8 min each on 16 vCPUs (Intel Xeon).", "PBEsol+U single point, 2 runs (10 atoms, 18 k-points, spin-polarised): 17 s to 1.8 min each on 4 vCPUs (Intel Xeon).", "PBEsol+U search for the lowest filling of the orbitals (10 atoms, 18 k-points, spin-polarised, light settings): 5.1 min on 4 vCPUs (Intel Xeon).", "HSE06 single point with band energies (10 atoms, 48 k-points, bands at 9 k-points, spin-polarised): 6.2 min on 16 vCPUs (AMD EPYC).", "r²SCAN single point with independent-particle optics, 2 runs (10 atoms, 192 k-points, spin-polarised): 2.5 min (1 k-point for the optics, 63 empty bands) and 12 min (86 empty bands, k·p interpolation between the k-points) on 16 vCPUs (Intel Xeon).", "Together these used 7.4 vCPU-hours."]}}